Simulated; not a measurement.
{"material": "amorphous SiO₂/largely crystalline HfO₂ with an oxide layer of 50% Ga and 50% Zr", "family": "dipole layers between amorphous silica and largely crystalline hafnia", "design": {"dopant": "Zr", "codopant": "Ga", "share": 50}, "added_cations_1e14_per_cm2": {"Ga": 3.63, "Zr": 3.63}, "method": "Learned potentials made this structure. NEP89 quenched the two films, and PET-MAD relaxed them, and then, with every mass set to 25 u, melted the middle of the stack at 5000 K, held it at 3200 K for 4.5 ps, cooled it to 1400 K in 9 ps and then to 100 K, and relaxed it. r²SCAN at 500 eV (PAW, Γ point, dipole correction) then relaxed it for up to 12 steps, towards 0.12 eV/Å. Atoms tagged 0 stayed where the potentials put them, and those tagged 2 moved as one body. The undoped stacks' and crystalline oxides' values were calculated beforehand in the DFT code, with the same PAW files. A threshold shift is the vacuum step of a blank, which is the same stack with a layer of HfO₂, less this stack's.", "check_against_measurements": "This method missed its check: for six elements, differences between mean shifts were 0.32 V off, where 0.25 was allowed and predicting no change gives 0.44. That supports a large change's direction, and not its size. The other quantities are unchecked. No measured shift was compared for Ga. No measured shift was compared for Zr.", "limits": "There is no silicon channel, gate metal or fixed charge, and the layer was put at the interface by hand. The potentials have no explicit long-range electrostatics. PET-MAD's energies favour large dipoles more than r²SCAN's do, so it probably exaggerates differences between layers. The slab's free faces can set its gap. The melt's height is fixed by an assumed volume for each oxide, which the added thickness mostly repeats.", "note": "This is one small glass. Its step scatters from glass to glass by 0.6 to 1.2 V, depending on the layer, so only the mean of many is a prediction. A state's shares are as the DFT code divides it among the atoms, and another division would give other shares.", "zero_of_the_shifts": "The blank only adds HfO₂ to HfO₂, which should shift nothing, yet its vacuum step lies 0.26 ± 0.05 V from that of the stack with no layer, for an unknown cause. So the zero of these shifts is unsure by about that much, and those from the blank were mostly more negative than the measured ones.", "threshold_shift_of_all_cells_V": {"mean": 0.006, "standard_error": 0.062, "cells": 125, "mean_from_the_stack_with_no_layer": 0.278}, "r2SCAN": {"vacuum_step_hafnia_less_silica_eV": -2.067, "slab_gap_eV": 4.177, "highest_filled_state_shares": {"O": 0.96, "Si": 0.02, "Hf": 0.01, "Zr": 0.0, "Ga": 0.01}, "lowest_empty_state_shares": {"O": 0.36, "Si": 0.01, "Hf": 0.24, "Zr": 0.37, "Ga": 0.02}, "threshold_shift_V": 1.101, "largest_force_left_eV_per_angstrom": 0.114, "dopants": {"Ga": {"effective_coordination_number": 4.18, "oxygen_bond_angstrom": 1.863, "share_of_its_oxygens_on_Si": 0.33, "share_of_its_oxygens_on_Hf": 0.53}, "Zr": {"effective_coordination_number": 4.81, "oxygen_bond_angstrom": 2.058, "share_of_its_oxygens_on_Si": 0.75, "share_of_its_oxygens_on_Hf": 0.35}}, "Si_O_Si_bridges": 37, "oxygens_on_one_Si": 22, "O_O_bonds": 0}, "HSE06_on_that_structure": {"vacuum_step_hafnia_less_silica_eV": -2.184, "slab_gap_eV": 5.356}, "structure_from_the_learned_potentials": {"cell_angstrom": [10.5, 10.5, 29.0], "elements": "O Si Si Si O O O Si O O O O O O O Si O O Si Si O O Si O O Si O O Si O Si O Si O Si O O O Si O O O O O Si Si O O O Si O O O O Si O O Si O O O O O Si O Si O Si Si Si O O O O Hf O O O Hf Hf O Hf O Hf Hf O O Hf O O O O Hf O O O O Hf Hf O O O Hf O O Hf O O O O Hf O Hf Hf O O Hf Hf Hf O O O O O O O O O Hf O O Hf Hf Hf Hf O O O O Hf O O O O Zr O O O O O Ga Ga O O O O O O Zr Ga O Ga O Zr O Zr", "tags": "0001010110010101001110110111000101111000000100001001010101111010110001011212121111122222121211121222222211212221121212112122121111212212112221111111111111111111111111", "positions_angstrom": [[7.743, 0.365, 5.708], [9.655, 6.299, 8.327], [7.18, 1.645, 6.583], [8.308, 6.852, 11.166], [1.966, 5.513, 5.91], [2.606, 3.878, 9.839], [10.245, 7.582, 7.542], [2.724, 9.527, 10.45], [2.176, 0.49, 10.949], [6.762, 8.245, 5.514], [7.498, 1.3, 8.161], [10.207, 10.397, 10.707], [8.402, 5.485, 7.676], [5.035, 5.434, 14.594], [0.429, 5.288, 8.248], [10.238, 0.302, 14.393], [3.124, 0.401, 6.934], [3.268, 7.054, 7.672], [9.038, 8.675, 15.986], [1.674, 3.686, 11.162], [6.71, 6.833, 11.175], [9.973, 4.476, 5.956], [5.238, 6.138, 11.335], [4.357, 6.855, 12.528], [5.882, 6.712, 7.501], [10.384, 5.632, 12.709], [8.772, 8.311, 11.771], [7.199, 10.211, 10.284], [1.796, 0.036, 7.804], [5.55, 1.588, 6.384], [4.544, 6.226, 8.259], [9.715, 7.242, 15.901], [3.195, 3.532, 8.351], [9.104, 6.754, 9.762], [0.938, 2.179, 16.138], [8.089, 2.264, 18.101], [1.995, 0.873, 16.152], [1.057, 1.199, 8.699], [6.973, 10.341, 8.71], [4.412, 6.795, 5.374], [4.245, 4.676, 7.877], [9.366, 8.758, 5.522], [4.045, 2.17, 8.46], [5.358, 4.582, 11.729], [7.913, 9.271, 6.103], [8.308, 4.665, 6.279], [7.144, 5.593, 5.475], [2.264, 9.379, 8.85], [2.635, 3.302, 12.408], [2.872, 6.86, 6.095], [5.365, 10.351, 8.352], [4.58, 6.403, 9.868], [7.734, 9.245, 7.751], [1.855, 8.383, 11.184], [6.051, 6.814, 5.889], [0.548, 2.523, 10.912], [7.751, 3.126, 6.253], [4.782, 10.368, 12.486], [1.118, 9.961, 13.898], [4.998, 1.412, 12.108], [8.871, 5.679, 12.111], [1.903, 3.441, 7.339], [10.373, 4.864, 14.126], [0.908, 4.65, 6.816], [0.863, 5.027, 11.57], [3.972, 6.569, 14.104], [0.64, 10.018, 6.833], [0.274, 8.526, 6.342], [4.538, 0.976, 7.502], [0.764, 1.042, 10.299], [1.712, 7.989, 5.704], [6.274, 9.731, 12.954], [0.334, 1.961, 17.694], [2.115, 5.749, 21.805], [1.958, 0.494, 18.313], [10.088, 2.254, 21.598], [8.653, 0.331, 19.534], [2.116, 9.25, 21.808], [4.464, 2.306, 19.542], [4.461, 5.822, 19.523], [6.633, 3.927, 16.575], [9.732, 5.736, 19.451], [0.707, 9.3, 18.132], [3.581, 9.248, 23.205], [6.246, 0.505, 22.103], [7.361, 2.256, 21.806], [4.833, 5.754, 21.621], [6.246, 7.503, 22.103], [3.417, 4.099, 19.809], [4.876, 0.502, 23.578], [2.885, 2.34, 18.185], [7.691, 4.005, 23.622], [9.813, 9.187, 19.528], [5.479, 1.832, 17.874], [8.733, 3.963, 19.825], [7.358, 9.255, 21.808], [4.051, 10.209, 13.976], [3.581, 2.248, 23.205], [8.838, 2.253, 23.186], [10.13, 7.504, 23.552], [7.69, 0.506, 23.621], [10.086, 5.752, 21.598], [3.58, 5.748, 23.203], [4.833, 9.254, 21.622], [0.709, 7.422, 19.903], [2.661, 9.471, 15.381], [2.433, 7.498, 23.621], [5.982, 0.507, 19.956], [2.433, 3.998, 23.621], [4.876, 7.5, 23.578], [1.001, 0.498, 22.086], [2.504, 5.998, 14.395], [1.909, 7.583, 18.155], [1.001, 3.998, 22.083], [3.419, 0.431, 19.737], [2.433, 0.498, 23.626], [9.673, 2.189, 19.466], [8.838, 5.752, 23.185], [1.961, 4.142, 18.281], [3.028, 5.799, 17.942], [10.131, 4.0, 23.554], [8.657, 7.541, 19.666], [10.128, 0.503, 23.554], [4.876, 4.002, 23.579], [9.93, 10.03, 15.776], [4.834, 2.255, 21.622], [3.188, 9.426, 17.524], [5.6, 5.967, 17.936], [4.596, 9.29, 19.513], [5.93, 7.493, 19.98], [2.116, 2.247, 21.807], [7.097, 7.417, 18.244], [1.0, 7.499, 22.083], [8.837, 9.253, 23.186], [7.068, 0.473, 18.17], [7.36, 5.754, 21.806], [0.689, 3.974, 19.823], [5.944, 3.95, 19.79], [7.691, 7.503, 23.62], [6.246, 4.004, 22.104], [10.086, 9.253, 21.598], [4.754, 2.608, 14.735], [0.686, 0.608, 19.959], [10.498, 1.844, 14.85], [4.517, 3.167, 12.88], [8.169, 5.651, 18.094], [6.618, 7.359, 16.161], [4.222, 7.98, 14.962], [6.534, 0.477, 16.019], [8.427, 9.011, 17.519], [5.967, 5.6, 16.122], [5.807, 2.294, 16.103], [4.199, 9.537, 11.189], [0.306, 7.164, 13.112], [7.982, 8.875, 14.76], [5.916, 9.212, 18.019], [1.745, 7.835, 16.074], [0.551, 5.824, 17.789], [0.286, 8.965, 12.177], [7.864, 9.925, 11.931], [3.393, 7.658, 19.59], [7.307, 3.977, 18.433], [9.264, 0.076, 13.121], [0.787, 5.967, 15.482], [1.414, 3.737, 16.227], [6.106, 9.177, 15.094]]}, "structure_after_r2SCAN": {"cell_angstrom": [10.5, 10.5, 29.0], "elements": "O Si Si Si O O O Si O O O O O O O Si O O Si Si O O Si O O Si O O Si O Si O Si O Si O O O Si O O O O O Si Si O O O Si O O O O Si O O Si O O O O O Si O Si O Si Si Si O O O O Hf O O O Hf Hf O Hf O Hf Hf O O Hf O O O O Hf O O O O Hf Hf O O O Hf O O Hf O O O O Hf O Hf Hf O O Hf Hf Hf O O O O O O O O O Hf O O Hf Hf Hf Hf O O O O Hf O O O O Zr O O O O O Ga Ga O O O O O O Zr Ga O Ga O Zr O Zr", "tags": "0001010110010101001110110111000101111000000100001001010101111010110001011212121111122222121211121222222211212221121212112122121111212212112221111111111111111111111111", "positions_angstrom": [[7.743, 0.365, 5.708], [9.655, 6.299, 8.327], [7.18, 1.645, 6.583], [8.267, 6.826, 11.112], [1.966, 5.513, 5.91], [2.592, 3.836, 9.836], [10.245, 7.582, 7.542], [2.752, 9.478, 10.419], [2.184, 0.424, 10.952], [6.762, 8.245, 5.514], [7.498, 1.3, 8.161], [10.255, 10.258, 10.585], [8.402, 5.485, 7.676], [5.048, 5.327, 14.36], [0.429, 5.288, 8.248], [10.281, 0.298, 14.164], [3.124, 0.401, 6.934], [3.268, 7.054, 7.672], [9.097, 8.683, 15.728], [1.618, 3.62, 11.116], [6.684, 6.844, 11.056], [9.973, 4.476, 5.956], [5.236, 6.125, 11.242], [4.383, 6.872, 12.41], [5.882, 6.712, 7.501], [10.287, 5.523, 12.586], [8.747, 8.257, 11.747], [7.217, 10.209, 10.268], [1.796, 0.036, 7.804], [5.55, 1.588, 6.384], [4.544, 6.226, 8.259], [9.775, 7.258, 15.713], [3.195, 3.532, 8.351], [9.149, 6.758, 9.768], [1.037, 2.148, 15.826], [8.15, 2.174, 17.76], [2.055, 0.82, 15.857], [1.057, 1.199, 8.699], [6.973, 10.341, 8.71], [4.412, 6.795, 5.374], [4.245, 4.676, 7.877], [9.366, 8.758, 5.522], [4.045, 2.17, 8.46], [5.361, 4.561, 11.579], [7.913, 9.271, 6.103], [8.308, 4.665, 6.279], [7.144, 5.593, 5.475], [2.264, 9.379, 8.85], [2.571, 3.278, 12.382], [2.872, 6.86, 6.095], [5.365, 10.351, 8.352], [4.519, 6.444, 9.838], [7.734, 9.245, 7.751], [1.921, 8.3, 11.152], [6.051, 6.814, 5.889], [0.518, 2.426, 10.915], [7.751, 3.126, 6.253], [4.826, 10.354, 12.331], [1.114, 9.882, 13.694], [5.019, 1.398, 11.941], [8.758, 5.616, 12.049], [1.903, 3.441, 7.339], [10.309, 4.742, 13.988], [0.908, 4.65, 6.816], [0.748, 4.944, 11.429], [4.004, 6.506, 13.95], [0.64, 10.018, 6.833], [0.274, 8.526, 6.342], [4.538, 0.976, 7.502], [0.777, 0.966, 10.28], [1.712, 7.989, 5.704], [6.281, 9.705, 12.851], [0.398, 1.929, 17.366], [2.143, 5.662, 21.437], [2.005, 0.437, 18.005], [10.116, 2.167, 21.23], [8.704, 0.264, 19.222], [2.144, 9.163, 21.44], [4.506, 2.233, 19.188], [4.51, 5.761, 19.159], [6.772, 3.822, 16.227], [9.784, 5.648, 19.1], [0.761, 9.234, 17.806], [3.61, 9.161, 22.837], [6.274, 0.418, 21.735], [7.389, 2.17, 21.438], [4.861, 5.668, 21.253], [6.274, 7.416, 21.735], [3.478, 4.036, 19.458], [4.904, 0.415, 23.21], [2.938, 2.268, 17.863], [7.72, 3.918, 23.254], [9.842, 9.113, 19.169], [5.545, 1.76, 17.554], [8.775, 3.882, 19.486], [7.386, 9.168, 21.44], [4.04, 10.167, 13.774], [3.609, 2.161, 22.837], [8.866, 2.167, 22.818], [10.159, 7.417, 23.184], [7.718, 0.42, 23.253], [10.115, 5.666, 21.23], [3.608, 5.662, 22.835], [4.861, 9.167, 21.254], [0.744, 7.337, 19.55], [2.703, 9.424, 15.125], [2.461, 7.411, 23.253], [6.03, 0.372, 19.591], [2.462, 3.912, 23.253], [4.905, 7.413, 23.21], [1.03, 0.412, 21.718], [2.539, 5.918, 14.176], [1.96, 7.512, 17.838], [1.03, 3.912, 21.715], [3.465, 0.358, 19.417], [2.461, 0.411, 23.258], [9.724, 2.117, 19.116], [8.866, 5.666, 22.817], [2.031, 4.081, 17.948], [3.094, 5.744, 17.606], [10.16, 3.913, 23.186], [8.708, 7.451, 19.317], [10.157, 0.416, 23.186], [4.905, 3.915, 23.211], [9.947, 10.066, 15.562], [4.862, 2.168, 21.254], [3.244, 9.375, 17.24], [5.682, 5.85, 17.596], [4.64, 9.225, 19.108], [5.977, 7.435, 19.602], [2.144, 2.16, 21.439], [7.165, 7.318, 17.906], [1.029, 7.413, 21.715], [8.865, 9.166, 22.818], [7.144, 0.391, 17.843], [7.388, 5.667, 21.438], [0.736, 3.899, 19.476], [6.003, 3.858, 19.444], [7.72, 7.416, 23.252], [6.274, 3.917, 21.736], [10.115, 9.166, 21.23], [4.753, 2.537, 14.533], [0.72, 0.539, 19.61], [10.585, 1.84, 14.551], [4.488, 3.151, 12.713], [8.237, 5.56, 17.746], [6.75, 7.222, 15.832], [4.282, 7.907, 14.809], [6.664, 0.448, 15.714], [8.456, 8.994, 17.253], [6.104, 5.479, 15.793], [5.923, 2.209, 15.79], [4.254, 9.496, 11.06], [0.277, 7.031, 13.014], [8.033, 8.854, 14.518], [5.936, 9.121, 17.55], [1.79, 7.786, 15.782], [0.616, 5.737, 17.458], [0.288, 8.849, 12.035], [7.883, 9.892, 11.887], [3.442, 7.594, 19.259], [7.37, 3.888, 18.094], [9.275, 0.104, 12.936], [0.8, 5.942, 15.206], [1.551, 3.679, 15.915], [6.157, 9.078, 14.957]]}, "run_times": ["melt and quench of 2 cells with the learned potential PET-MAD, 64 runs (166 atoms): 2,154 to 4,766 s each on 4 vCPUs (AMD EPYC, Intel Xeon).", "r²SCAN relaxation, 128 runs (166 atoms): 99 to 749 s each on 16 vCPUs (AMD EPYC, Intel Xeon).", "HSE06 single point, 4 runs (166 atoms): 464 to 892 s each on 16 vCPUs (AMD EPYC, Intel Xeon)."]}